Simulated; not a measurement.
{"formula": "GeO2", "space_group": "C2/c", "property": "electric field gradients and quadrupole couplings", "method": {"name": "r²SCAN", "program": "dft", "known_error": "In our tests on 74 crystals, 83 quadrupole couplings of various elements lay typically 10% from the measured ones, and within 25% four times in five, though small ones can be far off."}, "notes": ["The gradients are for atoms at rest. Vzz is the tensor's principal value of largest size. A coupling is the size of eQVzz/h, for the isotope's tabulated quadrupole moment Q (Stone, IAEA, INDC(NDS)-0833, 2021). A site's number counts its element's sites in the structure's order.", "The remaining notes are on the crystal's structure and ground state.", "The gap in r²SCAN is typically 20 to 30% too narrow, by our tests."], "caution": "Some of these results are doubtful; see the notes after them.", "values": {"sites": {"Ge1": {"Vzz_1e21_V_per_m2": -1.6, "asymmetry": 0.6, "isotope": "73Ge", "quadrupole_coupling_size_MHz": 7.6, "highest_NQR_line_MHz": 1.23}, "Ge2": {"Vzz_1e21_V_per_m2": -2.49, "asymmetry": 0.81, "isotope": "73Ge", "quadrupole_coupling_size_MHz": 11.8, "highest_NQR_line_MHz": 1.86}, "O1": {"Vzz_1e21_V_per_m2": 16.2, "asymmetry": 0.08, "Vzz_axis": "towards a neighbouring Ge", "isotope": "17O", "quadrupole_coupling_size_MHz": 10.0, "highest_NQR_line_MHz": 3.01}, "O2": {"Vzz_1e21_V_per_m2": 13.0, "asymmetry": 0.53, "Vzz_axis": "at 25° to its shortest bond (to Ge)", "isotope": "17O", "quadrupole_coupling_size_MHz": 8.02, "highest_NQR_line_MHz": 2.29}, "O3": {"Vzz_1e21_V_per_m2": 12.8, "asymmetry": 0.47, "Vzz_axis": "at 21° to its shortest bond (to Ge)", "isotope": "17O", "quadrupole_coupling_size_MHz": 7.94, "highest_NQR_line_MHz": 2.29}, "O4": {"Vzz_1e21_V_per_m2": 12.0, "asymmetry": 0.69, "Vzz_axis": "at 27° to its shortest bond (to Ge)", "isotope": "17O", "quadrupole_coupling_size_MHz": 7.44, "highest_NQR_line_MHz": 2.07}, "O5": {"Vzz_1e21_V_per_m2": 13.7, "asymmetry": 0.37, "Vzz_axis": "at 19° to its shortest bond (to Ge)", "isotope": "17O", "quadrupole_coupling_size_MHz": 8.47, "highest_NQR_line_MHz": 2.48}}}, "structure": {"cell": {"a": 7.394, "b": 13.134, "c": 7.362, "beta": 118.06}, "sites": [["Ge", "8f", 0.1822, 0.1379, 0.0685], ["Ge", "8f", 0.2132, 0.4094, 0.4523], ["O", "4c", 0.25, 0.25, 0], ["O", "4e", 0, 0.3542, 0.25], ["O", "8f", 0.0758, 0.1095, 0.5907], ["O", "8f", 0.1753, 0.4597, 0.9668], ["O", "8f", 0.2445, 0.1548, 0.3258]], "relaxed_in": "r²SCAN", "starting_structure": "a calculated one from the Alexandria database"}, "ground_state": {"method": "r²SCAN", "program": "dft", "energy_above_hull_meV_per_atom": 89, "magnetic_order": "none"}, "notes_on_the_results": {"notes": ["By Löwdin's projections, O1's p orbital along the axis of Vzz holds 1.47 electrons, and the two across it 1.84 each on average; O2's p orbital along the axis of Vzz holds 1.48 electrons, and the two across it 1.79 each on average; O5's p orbital along the axis of Vzz holds 1.48 electrons, and the two across it 1.81 each on average. These counts move charge from anions to cations, so they compare only between sites with like neighbours, and to about 0.03 electron. In our tests such counts followed large changes of a gradient, but not always those of about 10%.", "Where the asymmetry is near 1, Vzz's sign and axis say little.", "The remaining notes are on the crystal's structure and ground state.", "The crystal lies 89 meV per atom above another structure of this formula, one from the Materials Project in space group P4_2/mnm."]}, "run_times": {"this_property": ["r²SCAN single point with electric field gradients (24 atoms, 5×5×5 k-mesh): 9 s on 16 vCPUs (Intel Xeon).", "r²SCAN single point (24 atoms, 5×5×5 k-mesh): 8 s on 16 vCPUs (AMD EPYC).", "Together these used 4.5 vCPU-minutes."]}}